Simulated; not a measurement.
{"formula": "CaMnFeSi2", "space_group": "I-4m2", "property": "magnetic ground state among collinear orders", "method": {"name": "r²SCAN", "program": "dft", "known_error": "On metals of V to Ni other than oxides and halides in our tests, it told rightly whether a magnet has a net moment or is an antiferromagnet in 82 of 96, made strong magnets' net moments 14% too large on average, and gave moments to 13 of 22 that have no magnetic order. Its competing phases and elements may have used any of our builds. Put on one zero, their energies agreed within 0.13 meV per atom in nine of ten, but about one magnetic run in fifty ended in another state."}, "notes": ["The moments are spins alone, and a site's is that within a sphere whose radius is about 0.4 of its atom's shortest bond.", "r²SCAN puts the magnetic metals Cr, Fe and Co too low in energy beside many of their compounds, so one that has been made can seem unstable, most of all where that element is among its competing phases.", "Plain r²SCAN's moments in the antiferromagnetic metals that we tested were about right where the measured ones are large, but 1 to 2 μB too high where those are about 2 μB or less. Plain r²SCAN also gives moments, small or large, to many metals that have no magnetic order."], "caution": "Some of these results are doubtful; see the notes after them.", "values": {"magnetic_order": "antiferromagnetic", "kind_of_order_is_decided_in_this_method": true, "net_moment_μB_per_formula_unit": 0.0, "site_moments_μB": {"Mn": [3.03, -3.03], "Fe": [2.36, -2.36], "Si": [0.08, -0.08, 0.04, -0.04]}, "list_of_orders": [{"order": "the ground state's order (spins opposed in half of the Fe–Mn pairs at 2.79 Å, half of the Mn–Mn pairs at 3.95 Å and none of the Fe–Mn pairs at 5.25 Å)", "energy_meV_per_magnetic_atom": -27}, {"order": "spins opposed in half of the Fe–Mn pairs at 2.79 Å, half of the Mn–Mn pairs at 3.95 Å and half of the Fe–Mn pairs at 5.25 Å", "energy_meV_per_magnetic_atom": -18.6}, {"order": "parallel spins (1.8 μB on Fe)", "energy_meV_per_magnetic_atom": 0}, {"order": "Fe opposed to Mn (spins opposed in all of the Fe–Mn pairs at 2.79 Å, none of the Mn–Mn pairs at 3.95 Å and all of the Fe–Mn pairs at 5.25 Å)", "energy_meV_per_magnetic_atom": 1.2}]}, "structure": {"cell": {"a": 3.95, "c": 10.498}, "sites": [["Ca", "2a", 0, 0, 0], ["Mn", "2c", 0, 0.5, 0.25], ["Fe", "2d", 0, 0.5, 0.75], ["Si", "4e", 0, 0, 0.3815]], "relaxed_in": "r²SCAN", "starting_structure": "a calculated one from the Alexandria database"}, "ground_state": {"method": "r²SCAN", "program": "dft", "energy_above_hull_meV_per_atom": 61}, "notes_on_the_results": {"notes": ["By their coarse meshes of k-points, the list's energies can be several meV off.", "Spins are opposed in half of the Fe–Mn pairs at 2.79 Å and in half of the Fe–Fe pairs at 3.95 Å. The spins form (100) layers 2.0 Å apart, two up and two down.", "This is the lowest state found from 25 collinear starts. The list's distances and energies, per Mn or Fe atom, are from rougher runs with fewer k-points, on one structure close to the final one. With the two compared states relaxed and with the full k-points, this state lies 5.6 meV per Mn or Fe atom below parallel spins. The list leaves out further states, from +3.7 up.", "In its magnetic order, a distortion strains the crystal by up to 0.6% and shifts atoms by up to 0.03 Å, which is averaged out in the structure that is given."]}}